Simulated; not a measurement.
{"material": "amorphous Ge₂₀Ag₁₁Se₄₇S₂₂", "nominal_atomic_percent": {"Ag": 11.0, "Ge": 20.0, "S": 22.0, "Se": 47.0}, "how_its_cells_were_made": "The learned potential PET-MAD-S 1.6 cooled 6 melts of about 99 atoms (starting temperature 1200 to 1400 K) at 13 to 15 K/ps, under 1 GPa and with its pressure corrected to DFT's, to 45% of their starting temperature, and then to 300 K in a few ps. VASP, in r²SCAN+rVV10 without spin, then relaxed each glass's atoms and volume at 0 K. The melts were cooled under a load, which was chosen to bring six trial glasses near their measured densities. So fast a quench leaves more disorder than a real glass has, and the composition may really crystallise or unmix.", "cell": "Number 5 of 6. One cell's values scatter about the glass's.", "atoms_in_the_cell": {"Ag": 10, "Ge": 20, "S": 22, "Se": 47}, "structure": {"method": "A learned potential's quench, last relaxed in r²SCAN+rVV10 by our DFT code.", "cubic_cell_side_angstrom": 13.859, "positions_angstrom": {"Ag": [[2.88, 10.73, 10.41], [9.8, 12.6, 8.57], [9.98, 9.03, 9.91], [3.66, 10.77, 13.45], [13.31, 12.73, 8.03], [1.99, 1.18, 11.1], [6.63, 7.35, 5.05], [9.57, 5.45, 3.59], [5.24, 2.86, 9.52], [10.36, 2.68, 4.16]], "Ge": [[13.26, 9.04, 11.12], [1.23, 10.33, 3.98], [12.42, 1.48, 12.32], [13.71, 11.74, 12.48], [3.38, 4.7, 4.63], [7.33, 11.54, 5.13], [5.09, 4.54, 13.61], [7.93, 11.24, 12.9], [8.23, 0.71, 8.91], [5.68, 6.06, 10.67], [5.8, 1.98, 1.15], [7.94, 4.28, 6.1], [2.87, 6.13, 2.04], [6.41, 8.0, 8.43], [4.33, 13.77, 8.37], [3.54, 6.38, 8.08], [10.6, 12.11, 5.19], [7.56, 0.31, 12.31], [6.58, 9.87, 2.0], [12.46, 2.56, 8.8]], "S": [[4.37, 0.65, 10.41], [7.21, 5.96, 9.01], [8.03, 3.4, 4.09], [1.23, 7.71, 2.05], [6.06, 4.14, 1.74], [11.71, 12.96, 3.45], [11.97, 0.85, 10.21], [1.27, 0.19, 8.85], [5.34, 8.31, 10.4], [6.38, 0.35, 7.46], [2.28, 9.49, 2.15], [7.77, 1.12, 0.54], [7.83, 8.18, 2.93], [6.81, 5.38, 12.45], [5.02, 8.18, 6.77], [10.63, 3.94, 8.87], [9.22, 10.48, 4.57], [4.34, 6.54, 3.69], [9.34, 12.81, 12.05], [11.54, 3.06, 1.3], [12.81, 11.19, 10.49], [11.94, 7.6, 10.26]], "Se": [[1.73, 9.2, 6.01], [9.34, 2.7, 7.57], [9.81, 8.11, 13.78], [9.46, 0.3, 5.63], [5.97, 12.36, 12.05], [12.77, 1.29, 6.78], [5.72, 4.1, 7.07], [11.98, 11.15, 2.17], [8.88, 6.38, 6.09], [8.42, 9.01, 12.09], [12.18, 5.12, 6.0], [12.55, 13.43, 13.72], [13.39, 9.61, 13.47], [1.97, 5.35, 6.38], [10.61, 2.79, 13.17], [4.86, 0.59, 2.85], [0.46, 3.98, 9.2], [2.1, 4.0, 2.76], [7.59, 13.73, 4.25], [4.76, 2.86, 5.27], [12.68, 4.96, 1.1], [12.79, 9.69, 3.79], [8.26, 6.87, 1.19], [1.67, 12.65, 4.28], [13.34, 6.37, 4.49], [4.02, 11.34, 8.09], [1.68, 11.13, 7.35], [4.38, 2.31, 13.16], [2.56, 1.04, 7.24], [0.59, 2.73, 12.64], [1.39, 7.49, 8.64], [12.72, 3.01, 5.0], [5.27, 8.97, 0.35], [11.73, 6.5, 2.61], [3.77, 4.75, 10.56], [5.48, 10.58, 4.03], [2.08, 12.42, 12.23], [3.27, 6.04, 13.58], [8.35, 9.29, 7.89], [13.63, 4.59, 11.33], [1.47, 13.4, 2.05], [8.25, 11.43, 1.35], [3.68, 13.15, 1.25], [7.29, 11.49, 7.62], [1.71, 8.38, 10.81], [7.71, 2.14, 10.81], [11.52, 11.23, 7.18]]}}, "density": {"method": "The volume that VASP's r²SCAN+rVV10 gave after the learned potential's quench.", "known_error": "It was about 4% under the measured density in 32 chalcogenide glasses and films.", "g_per_cm3": 4.33}, "thermal_conductivity": {"method": "Calculated by the harmonic theory of Allen and Feldman, in r²SCAN+rVV10 without spin, by our plane-wave PAW DFT code. That relaxed the cell's atoms again at its volume, to 0.003 eV/Å, and found its force constants by perturbation theory, at 420 eV and Γ. They were interpolated to 4×4×4 wavevectors, with the long-ranged forces of the Born charges. A mode's diffusivity sums its couplings to the others by the heat flux, and we gave that sum's delta function a Gaussian's standard deviation of 0.43 meV, which is four spacings of the lower half of the modes. The modes have Bose–Einstein statistics, and the structure is frozen at every temperature. Anharmonicity, the long free paths of sound waves, any electrons' heat and a film's interfaces are left out.", "known_error": "It usually reads low, and it failed its check on changes. For about 35 chalcogenide glasses and films at room temperature, it gave a median of about 0.75 of the measured value, and 0.6 to 1.15 for eight in ten. Most bulk selenides read about 0.7, as did Ge₂Sb₂Te₅, the best-measured film, while one laboratory's films and two Te-rich glasses mostly read high. It followed the changes among bulk Ge–Ga–Se glasses, but among like tellurides it did worse than assuming none. Other temperatures are unchecked, and many such glasses soften or crystallise below 600 K.", "at_300_k_w_per_m_k": 0.157, "along_x_y_and_z_at_300_k_w_per_m_k": [0.143, 0.143, 0.185], "by_temperature_w_per_m_k": {"100 K": 0.14, "150 K": 0.15, "200 K": 0.154, "250 K": 0.156, "300 K": 0.157, "400 K": 0.158, "500 K": 0.159, "600 K": 0.159}}, "dielectric_response": {"method": "Perturbation theory in r²SCAN+rVV10 by our DFT code, on one shifted k-point, with the ions' part from the harmonic modes at Γ. One soft mode can dominate that part in a cell.", "known_error": "These weren't checked against measurements, and defect levels in a quenched cell's gap can inflate them. In 99 chalcogenide cells the electronic constant was a median 6% above that of a method in VASP, and the static one 9%.", "electronic_dielectric_constant": 7.47, "static_dielectric_constant": 11.3, "mean_born_charges_e": {"Ag": 0.93, "Ge": 2.51, "S": -1.44, "Se": -0.59}}, "run_times": ["r²SCAN+rVV10 relaxation, perturbation theory with a field and Allen–Feldman sums in our DFT code (99 atoms): 2,947 s on 16 vCPUs (AMD EPYC)."]}